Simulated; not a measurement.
{"material": "amorphous SiO₂/largely crystalline HfO₂ with an oxide layer of 50% Ba and 50% Ta", "family": "dipole layers between amorphous silica and largely crystalline hafnia", "design": {"dopant": "Ta", "codopant": "Ba", "share": 50}, "added_cations_1e14_per_cm2": {"Ba": 3.63, "Ta": 3.63}, "method": "Learned potentials made this structure. NEP89 quenched the two films, and PET-MAD relaxed them, and then, with every mass set to 25 u, melted the middle of the stack at 5000 K, held it at 3200 K for 4.5 ps, cooled it to 1400 K in 9 ps and then to 100 K, and relaxed it. r²SCAN at 500 eV (PAW, Γ point, dipole correction) then relaxed it for up to 12 steps, towards 0.12 eV/Å. Atoms tagged 0 stayed where the potentials put them, and those tagged 2 moved as one body. The undoped stacks' and crystalline oxides' values were calculated beforehand in the DFT code, with the same PAW files. A threshold shift is the vacuum step of a blank, which is the same stack with a layer of HfO₂, less this stack's.", "check_against_measurements": "This method missed its check: for six elements, differences between mean shifts were 0.32 V off, where 0.25 was allowed and predicting no change gives 0.44. That supports a large change's direction, and not its size. The other quantities are unchecked. No measured shift was compared for Ba.", "limits": "There is no silicon channel, gate metal or fixed charge, and the layer was put at the interface by hand. The potentials have no explicit long-range electrostatics. PET-MAD's energies favour large dipoles more than r²SCAN's do, so it probably exaggerates differences between layers. The slab's free faces can set its gap. The melt's height is fixed by an assumed volume for each oxide, which the added thickness mostly repeats.", "note": "This is one small glass. Its step scatters from glass to glass by 0.6 to 1.2 V, depending on the layer, so only the mean of many is a prediction. A state's shares are as the DFT code divides it among the atoms, and another division would give other shares.", "zero_of_the_shifts": "The blank only adds HfO₂ to HfO₂, which should shift nothing, yet its vacuum step lies 0.26 ± 0.05 V from that of the stack with no layer, for an unknown cause. So the zero of these shifts is unsure by about that much, and those from the blank were mostly more negative than the measured ones.", "threshold_shift_of_all_cells_V": {"mean": -0.731, "standard_error": 0.082, "cells": 128, "mean_from_the_stack_with_no_layer": -0.466}, "r2SCAN": {"vacuum_step_hafnia_less_silica_eV": -0.879, "slab_gap_eV": 4.1, "highest_filled_state_shares": {"O": 0.95, "Si": 0.02, "Hf": 0.02, "Ta": 0.0, "Ba": 0.01}, "lowest_empty_state_shares": {"O": 0.4, "Si": 0.0, "Hf": 0.18, "Ta": 0.4, "Ba": 0.01}, "threshold_shift_V": -0.35, "largest_force_left_eV_per_angstrom": 1.01, "dopants": {"Ba": {"effective_coordination_number": 5.0, "oxygen_bond_angstrom": 2.723, "share_of_its_oxygens_on_Si": 0.45, "share_of_its_oxygens_on_Hf": 0.45}, "Ta": {"effective_coordination_number": 4.55, "oxygen_bond_angstrom": 1.903, "share_of_its_oxygens_on_Si": 0.0, "share_of_its_oxygens_on_Hf": 0.76}}, "Si_O_Si_bridges": 45, "oxygens_on_one_Si": 6, "O_O_bonds": 0}, "structure_from_the_learned_potentials": {"cell_angstrom": [10.5, 10.5, 30.0], "elements": "O Si O O Si Si O O O O O Si O Si O Si O O Si O O O O Si Si O Si O Si O Si O O O Si Si O O Si O O O Si O Si O Si Si Si O O O Si Si O O O Si O O O O O O O Si O O O O O O O O O Hf Hf O O O O O O O O Hf O O O O O O O Hf O O O O O O Hf Hf O O O O Hf O Hf Hf O O O Hf Hf O O O O Hf O O O Hf O Hf O O O Hf Hf Hf O Hf O Hf O Hf Hf Hf Hf O O Hf O O O O O Ta O O O O Ta O Ba O Ta O O Ba Ta Ba O Ba", "tags": "1000001100100110001011011011110010101011100100010011000011100010000010102122111222221221122212122111122111111221111212211121222222222211112211111111111111111111111111", "positions_angstrom": [[8.364, 9.473, 9.819], [5.124, 1.172, 6.411], [5.323, 3.706, 8.749], [8.865, 1.651, 6.114], [7.66, 2.62, 6.633], [10.136, 1.412, 7.084], [7.478, 3.213, 12.83], [4.135, 0.39, 10.427], [8.237, 4.099, 6.38], [4.528, 6.225, 8.755], [10.372, 8.06, 12.987], [8.641, 9.618, 8.241], [7.549, 8.554, 5.389], [3.572, 1.967, 13.201], [3.786, 3.457, 12.603], [0.167, 6.698, 8.775], [8.772, 8.165, 7.539], [3.753, 8.69, 9.216], [3.036, 10.064, 9.574], [9.89, 0.076, 7.962], [10.27, 4.096, 10.339], [4.954, 1.114, 12.83], [0.75, 8.021, 7.979], [9.65, 7.246, 11.819], [1.262, 0.619, 11.439], [2.434, 0.303, 8.275], [7.256, 8.768, 10.75], [8.052, 7.744, 11.735], [3.121, 4.678, 11.69], [3.262, 4.302, 10.116], [5.025, 7.752, 8.8], [9.002, 6.321, 5.571], [6.165, 1.833, 10.49], [10.246, 2.674, 8.113], [8.678, 2.218, 12.474], [6.013, 2.256, 8.946], [8.552, 0.93, 13.516], [3.163, 4.462, 7.352], [10.129, 2.56, 9.818], [1.543, 4.849, 12.11], [6.396, 9.878, 11.579], [3.552, 1.296, 6.031], [1.809, 5.321, 7.05], [2.354, 1.254, 12.462], [9.44, 5.14, 6.599], [1.423, 5.681, 8.602], [2.34, 0.419, 6.665], [10.493, 4.406, 11.92], [8.935, 7.883, 5.93], [7.305, 10.165, 7.516], [1.86, 9.826, 10.645], [10.083, 3.124, 12.829], [4.047, 4.688, 8.744], [1.264, 8.144, 6.43], [5.156, 1.198, 8.049], [0.493, 4.634, 6.329], [6.207, 7.876, 9.905], [5.422, 0.669, 11.329], [8.92, 1.969, 10.798], [9.471, 5.82, 8.076], [0.996, 1.225, 6.259], [10.416, 8.448, 5.526], [9.54, 5.677, 12.318], [2.024, 6.709, 6.183], [6.22, 2.295, 5.921], [6.49, 9.203, 6.468], [7.465, 2.416, 8.237], [5.609, 8.139, 7.324], [10.28, 7.164, 10.295], [2.268, 9.375, 6.142], [0.944, 1.731, 10.295], [5.518, 10.246, 5.734], [4.503, 5.086, 24.561], [7.215, 5.22, 16.696], [6.988, 10.335, 22.793], [8.462, 3.336, 24.18], [1.672, 4.879, 19.478], [5.593, 8.572, 20.969], [5.268, 6.895, 14.814], [1.738, 3.332, 22.794], [4.505, 8.584, 24.557], [6.985, 3.336, 22.797], [9.71, 3.344, 22.593], [4.506, 1.585, 24.558], [0.16, 1.048, 15.399], [5.873, 5.086, 23.088], [4.463, 10.337, 22.6], [8.195, 10.001, 18.483], [2.646, 0.341, 20.129], [1.738, 6.832, 22.796], [2.063, 1.58, 24.608], [9.758, 1.588, 24.546], [5.829, 5.135, 20.86], [0.624, 5.083, 23.079], [8.254, 1.496, 20.352], [7.317, 8.587, 24.608], [2.062, 5.08, 24.609], [5.358, 1.596, 20.976], [2.813, 2.954, 19.711], [0.414, 3.22, 18.918], [6.959, 1.565, 18.633], [0.627, 8.581, 23.077], [4.459, 6.838, 22.602], [3.363, 8.312, 19.617], [2.177, 10.334, 17.674], [8.444, 5.111, 20.539], [1.977, 0.598, 15.856], [2.142, 2.304, 17.185], [9.568, 6.867, 20.427], [0.628, 1.582, 23.076], [7.318, 1.584, 24.607], [3.36, 1.88, 14.818], [8.846, 9.188, 15.571], [4.545, 10.23, 20.357], [9.494, 3.231, 20.414], [2.063, 8.584, 24.608], [8.481, 8.499, 20.724], [6.987, 6.835, 22.798], [1.74, 10.333, 22.791], [7.169, 5.034, 18.982], [5.807, 3.336, 18.91], [1.595, 9.503, 14.712], [9.756, 5.088, 24.553], [4.578, 3.449, 20.495], [9.758, 8.584, 24.548], [8.464, 6.834, 24.181], [4.458, 3.341, 22.602], [9.71, 6.836, 22.592], [7.316, 5.085, 24.611], [3.208, 3.331, 24.186], [8.464, 10.334, 24.178], [5.875, 1.585, 23.086], [9.713, 10.336, 22.592], [3.21, 10.332, 24.184], [0.493, 8.77, 20.871], [1.426, 8.816, 19.054], [1.835, 4.554, 14.945], [4.609, 6.893, 20.352], [3.21, 6.831, 24.186], [5.876, 8.586, 23.086], [9.328, 10.252, 20.515], [0.875, 6.768, 19.348], [0.355, 4.912, 21.0], [10.138, 9.966, 14.128], [0.407, 1.69, 20.927], [6.765, 8.031, 16.772], [2.214, 5.13, 17.562], [0.048, 0.14, 12.297], [10.459, 8.406, 17.651], [8.599, 8.531, 17.433], [8.325, 3.404, 18.626], [5.422, 6.328, 18.518], [5.441, 0.268, 18.714], [4.534, 4.737, 16.199], [5.789, 6.371, 16.521], [8.426, 6.828, 18.589], [9.118, 3.122, 16.012], [3.322, 5.313, 20.481], [2.846, 3.954, 16.302], [3.894, 5.99, 12.13], [0.178, 0.137, 19.028], [6.338, 5.404, 12.834], [1.576, 1.498, 19.076], [2.338, 7.009, 13.994], [7.276, 1.587, 16.723], [6.55, 10.419, 15.051]]}, "structure_after_r2SCAN": {"cell_angstrom": [10.5, 10.5, 30.0], "elements": "O Si O O Si Si O O O O O Si O Si O Si O O Si O O O O Si Si O Si O Si O Si O O O Si Si O O Si O O O Si O Si O Si Si Si O O O Si Si O O O Si O O O O O O O Si O O O O O O O O O Hf Hf O O O O O O O O Hf O O O O O O O Hf O O O O O O Hf Hf O O O O Hf O Hf Hf O O O Hf Hf O O O O Hf O O O Hf O Hf O O O Hf Hf Hf O Hf O Hf O Hf Hf Hf Hf O O Hf O O O O O Ta O O O O Ta O Ba O Ta O O Ba Ta Ba O Ba", "tags": "1000001100100110001011011011110010101011100100010011000011100010000010102122111222221221122212122111122111111221111212211121222222222211112211111111111111111111111111", "positions_angstrom": [[8.37, 9.463, 9.819], [5.124, 1.172, 6.411], [5.323, 3.706, 8.749], [8.865, 1.651, 6.114], [7.66, 2.62, 6.633], [10.136, 1.412, 7.084], [7.548, 3.351, 12.617], [4.2, 0.398, 10.376], [8.237, 4.099, 6.38], [4.528, 6.225, 8.755], [10.314, 8.228, 12.872], [8.641, 9.618, 8.241], [7.549, 8.554, 5.389], [3.675, 2.117, 13.005], [3.929, 3.588, 12.428], [0.167, 6.698, 8.775], [8.772, 8.165, 7.539], [3.753, 8.69, 9.216], [3.072, 10.079, 9.562], [9.89, 0.076, 7.962], [10.304, 4.198, 10.298], [4.995, 1.172, 12.734], [0.75, 8.021, 7.979], [9.632, 7.284, 11.798], [1.312, 0.759, 11.345], [2.434, 0.303, 8.275], [7.263, 8.74, 10.738], [8.018, 7.683, 11.705], [3.16, 4.809, 11.605], [3.213, 4.329, 10.066], [5.025, 7.752, 8.8], [9.002, 6.321, 5.571], [6.241, 1.811, 10.464], [10.246, 2.674, 8.113], [8.7, 2.3, 12.316], [6.013, 2.256, 8.946], [8.53, 1.039, 13.349], [3.163, 4.462, 7.352], [10.194, 2.657, 9.778], [1.596, 4.916, 12.061], [6.42, 9.858, 11.57], [3.552, 1.296, 6.031], [1.809, 5.321, 7.05], [2.38, 1.435, 12.377], [9.44, 5.14, 6.599], [1.423, 5.681, 8.602], [2.34, 0.419, 6.665], [10.549, 4.484, 11.876], [8.935, 7.883, 5.93], [7.305, 10.165, 7.516], [1.916, 9.913, 10.658], [10.131, 3.175, 12.739], [4.047, 4.688, 8.744], [1.264, 8.144, 6.43], [5.156, 1.198, 8.049], [0.493, 4.634, 6.329], [6.21, 7.888, 9.876], [5.486, 0.65, 11.278], [8.967, 2.047, 10.67], [9.471, 5.82, 8.076], [0.996, 1.225, 6.259], [10.416, 8.448, 5.526], [9.636, 5.744, 12.373], [2.024, 6.709, 6.183], [6.22, 2.295, 5.921], [6.49, 9.203, 6.468], [7.465, 2.416, 8.237], [5.609, 8.139, 7.324], [10.268, 7.174, 10.278], [2.268, 9.375, 6.142], [1.053, 1.873, 10.198], [5.518, 10.246, 5.734], [4.811, 5.595, 24.008], [7.234, 5.786, 16.032], [7.296, 10.844, 22.24], [8.77, 3.844, 23.627], [2.026, 5.379, 18.945], [5.942, 9.075, 20.414], [4.841, 7.681, 14.815], [2.046, 3.841, 22.241], [4.813, 9.093, 24.004], [7.293, 3.845, 22.245], [10.018, 3.853, 22.04], [4.814, 2.094, 24.005], [0.219, 1.175, 15.2], [6.181, 5.595, 22.535], [4.771, 10.846, 22.048], [8.413, 10.639, 18.054], [2.936, 0.695, 19.392], [2.046, 7.341, 22.244], [2.371, 2.089, 24.055], [10.066, 2.096, 23.993], [6.155, 5.616, 20.338], [0.932, 5.592, 22.526], [8.613, 2.023, 19.871], [7.625, 9.096, 24.056], [2.37, 5.589, 24.056], [5.7, 2.081, 20.388], [3.057, 3.41, 19.401], [0.678, 3.795, 18.405], [7.202, 2.069, 18.194], [0.935, 9.09, 22.524], [4.767, 7.346, 22.049], [3.672, 8.764, 19.218], [2.64, 9.97, 16.837], [8.735, 5.61, 20.024], [2.09, 0.718, 15.48], [2.412, 2.418, 16.874], [9.929, 7.353, 19.845], [0.936, 2.09, 22.524], [7.626, 2.093, 24.055], [3.5, 2.133, 14.622], [8.844, 9.408, 15.314], [4.842, 10.696, 19.796], [9.742, 3.793, 19.894], [2.371, 9.092, 24.055], [8.796, 8.968, 20.005], [7.295, 7.344, 22.245], [2.048, 10.842, 22.238], [7.41, 5.501, 18.474], [6.018, 3.842, 18.342], [1.661, 9.782, 14.204], [10.064, 5.597, 24.001], [4.875, 3.954, 19.968], [10.066, 9.093, 23.996], [8.772, 7.342, 23.628], [4.766, 3.85, 22.05], [10.018, 7.345, 22.039], [7.624, 5.594, 24.058], [3.516, 3.84, 23.634], [8.772, 10.843, 23.625], [6.183, 2.094, 22.533], [10.021, 10.845, 22.039], [3.518, 10.84, 23.631], [0.766, 9.225, 20.347], [1.808, 9.283, 18.503], [1.78, 4.668, 14.773], [4.897, 7.378, 19.919], [3.518, 7.34, 23.634], [6.184, 9.095, 22.533], [9.667, 10.737, 19.906], [1.262, 7.22, 18.718], [0.661, 5.456, 20.456], [10.139, 10.172, 13.9], [0.69, 2.192, 20.413], [6.798, 8.54, 16.551], [2.883, 5.246, 17.164], [0.004, 0.34, 12.067], [10.542, 8.889, 17.399], [8.714, 8.997, 17.175], [8.561, 3.907, 18.122], [5.557, 6.703, 18.08], [5.681, 0.725, 18.128], [4.659, 4.951, 15.232], [5.822, 6.971, 16.215], [8.623, 7.187, 18.076], [9.398, 3.453, 15.515], [3.625, 5.788, 20.023], [3.142, 4.08, 15.763], [3.925, 6.133, 11.989], [0.567, 0.634, 18.408], [6.264, 5.38, 13.069], [1.794, 2.089, 18.733], [2.405, 7.297, 13.86], [7.446, 2.105, 16.304], [6.441, 10.756, 15.012]]}, "run_times": ["melt and quench of 2 cells with the learned potential PET-MAD, 64 runs (166 atoms): 1,967 to 9,373 s each on 4 vCPUs (AMD EPYC, Intel Xeon).", "r²SCAN relaxation, 128 runs (166 atoms): 128 to 1,095 s each on 16 vCPUs (AMD EPYC, Intel Xeon).", "HSE06 single point, 4 runs (166 atoms): 546 to 1,048 s each on 16 vCPUs (AMD EPYC, Intel Xeon)."]}